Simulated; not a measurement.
{"formula": "Ba3SrZn2W2O12", "space_group": "R3m", "property": "point defect", "of": {"defect": "Al on Zn's site", "site": ["Zn", "3a", 0, 0, 0.1246]}, "method": {"name": "r²SCAN supercell at one k-point, searched from several starting structures in PBEsol, relaxed in VASP, given its energies by single points in our DFT code, corrected for its size, and set against HSE06's band edges", "program": "VASP 6.6.1 for the supercells' structures, with our DFT code for their energies, our DFT code for the band edges and the permittivity, and pydefect 0.10.1 for the correction", "known_error": "Twenty donors' levels were 0.15 eV from measured ones on average, but the seven deeper than 0.1 eV were 0.4 off and the worst 1.4; formation energies were 0.5 eV off for Schottky and Frenkel pairs, nearly all in halides, and a like calculation of neutral oxygen vacancies was 0.8 eV off. All those tests but the oxygen vacancies' had VASP's energies for the supercells, and not our DFT code's. The cells weren't relaxed again in our DFT code, which would usually change the energies only slightly."}, "notes": ["Charges from +1 to −1 were calculated, in a supercell of 60 atoms whose images lie 9.9 Å apart. There, at one mean-value k-point, away from Γ, VASP relaxed eleven defect structures with PBEsol, and then, with r²SCAN, the best at each charge that the defect held. A relaxation stops, often at its first step in the second functional, once it is predicted to gain under 4 meV more in the first or 8 meV in the second, and that gain is counted. One that runs out of steps may have up to 50 meV left. The size correction (after Kumagai and Oba) uses a static permittivity of 34 to 36 by axis. Of two sites it is on the one that is lowest at a charge of +1, by 0.21 eV in PBEsol. Its other charges were started only there, and on another site its levels may differ.", "Only the nearest neighbours are listed, so longer bonds may be left out. In such a compound of W, HSE06's gap may be too wide as well as too narrow, and the levels' depths err with it. The edges' error also passes into the formation energies of charged states, and of those with a shallow or localised carrier.", "The remaining notes are on the crystal's structure and ground state.", "In a wide-gap oxide of Ti, V, Nb, Ta, Mo or W, the gap in r²SCAN is typically 0 to 15% below the measured edge of absorption, by our tests."], "caution": "Some of these results are doubtful; see the notes after them.", "values": {"host_band_gap_eV": 4.48, "stable_charges": [1], "further_charges_may_be_stable": true, "transition_levels": [], "formation_energy_with_fermi_level_at_valence_band_top_eV": {"+1": -3.0}, "formation_energy_with_fermi_level_in_mid_gap_eV": -0.75, "growth_for_these_energies": {"favours_the_defect": "most", "chemical_potentials_from_elements_at_0_K_eV": {"Al": -3.47, "Zn": 0.0}, "in_equilibrium_with": ["the phases into which the crystal would decompose, in its place", "solid Ba₂ZnWO₆ from the Materials Project", "solid Sr₂ZnWO₆ from the Materials Project", "solid BaZn₁₃ from the Materials Project", "solid SrWO₄ from the Materials Project", "solid Sr₇W₄O₁₉ from the Materials Project", "solid Sr₃Al₂WO₉ from Alexandria"]}}, "structure": {"cell": {"a": 5.716, "c": 27.984}, "sites": [["Ba", "3a", 0, 0, 0], ["Ba", "3a", 0, 0, 0.2499], ["Ba", "3a", 0, 0, 0.4997], ["Sr", "3a", 0, 0, 0.7498], ["Zn", "3a", 0, 0, 0.1246], ["Zn", "3a", 0, 0, 0.6251], ["W", "3a", 0, 0, 0.3756], ["W", "3a", 0, 0, 0.8739], ["O", "9b", 0.1576, 0.8424, 0.8339], ["O", "9b", 0.1599, 0.8401, 0.3362], ["O", "9b", 0.1745, 0.8255, 0.0816], ["O", "9b", 0.1748, 0.8252, 0.5806]], "relaxed_in": "r²SCAN", "starting_structure": "a calculated one from the Materials Project"}, "ground_state": {"method": "r²SCAN", "program": "our DFT code", "energy_above_hull_meV_per_atom": 6, "magnetic_order": "none"}, "notes_on_the_results": {"notes": ["Aligned by the mean electrostatic potential, HSE06's valence-band top lies 0.83 eV below r²SCAN's, and its conduction-band bottom 0.35 eV above r²SCAN's, whose gap is 3.31 eV with the supercell's settings. These values leave out spin–orbit coupling, which narrows the ground state's gap by 0.09 eV. Unless it is said below, a deep level stays put while those edges move, so its depth changes by that edge's shift.", "The formation energies and levels are from single points in our DFT code with r²SCAN, at the same k-point, on the structures that VASP relaxed: the perfect cell's and the defect's at a charge of +1, and also as the trapped electron distorts it. The elements' energies are our DFT code's too, as the chemical potentials are. The structures, the spins, the orbitals that decide which states count and the relaxation that follows a capture are VASP's. So are r²SCAN's own gap and band edges above, and the energy by which the perfect crystal traps a carrier, which therefore compares only roughly with the energies here.", "It isn't known whether the defect can turn negative.", "At a charge of +1, it has 6 O at 1.98 to 2.00 Å, where Zn had 6 O at 2.11 Å. At a charge of 0 the defect has the localised electron. 70% of its orbital is on one W, with 13% in all on two O nearby. The W's 6 bonds to O, of 1.91 to 2.00 Å, lengthen by between 0.00 and 0.08 Å.", "These energies put the crystal 6 meV per atom above its competing phases of other formulas, which is within the functional's error, so it is taken as level with them, which narrows the chemical potentials' range or fixes them.", "The following capture's numbers are only for information, and aren't settled, since the energy of one of its two charges isn't. At a charge of 0 the defect can capture a hole from the valence-band top, which frees 3.91 eV. The atoms then move, by 1.9 amu^½ Å in mass-weighted distance, and give 0.84 eV to phonons, so the emission peaks at 3.07 eV. Of that relaxation, 0.32 eV is the correction for the cell's size, mostly for the ions' polarisation beyond it. The motion and its forces are only those within the cell. By the forces that set off that motion, the phonons' mean energy is 77 meV, and so the Huang–Rhys factor is 11. That makes the band 0.60 eV wide at half its height in the cold, and 0.63 eV at 300 K. The two states' parabolas cross 2.8 eV up, which is the classical barrier to capture without light. Any error in HSE06's gap passes into these energies.", "At a charge of −1 the extra electrons spread widely from each of the search's usual starting structures that settled in PBEsol, whose conduction band lies too low. A DX centre isn't ruled out.", "An electron traps itself beside it by 0.60 eV, and in the perfect crystal by 0.46 eV, both by VASP, so the defect hardly binds it, and the energy and levels at a charge of 0 aren't counted.", "These numbers aren't settled, and are only for information. With the Fermi level at the valence-band top, the formation energy came out at 0.91 eV at a charge of 0. A localised carrier's energy is from an orbital of the distorted cell without it, and moves with its band edge from r²SCAN to HSE06. Counted from the valence-band top, the runs put the level (+1/0) at 3.91 eV.", "O₂ is taken as no richer than at 1000 K and 1 bar, and all else is at 0 K. With the Fermi level less than 3.00 eV above the valence-band top its energy is below zero, so it would form until it had pushed the Fermi level back."]}, "run_times": {"this_property": ["Our DFT code, r²SCAN single point (20 atoms, 32 k-points): 15 s on 4 vCPUs (Intel Xeon).", "Our DFT code, HSE06 single point with band energies (20 atoms, 25 k-points, bands at 3 k-points): 63 s on 16 vCPUs (AMD EPYC).", "Our DFT code, r²SCAN single point with band energies (20 atoms, 108 k-points, bands at 4 k-points): 24 s on 4 vCPUs (Intel Xeon).", "Our DFT code, r²SCAN DFPT Γ-point phonons, permittivity and Born charges with their ground state (20 atoms, 32 k-points, further k-points of its own for the field's response): 41 s on 16 vCPUs (AMD EPYC).", "pydefect, finite-size charge corrections, 16 runs: 2 to 3 s each on 4 vCPUs, summing to 37 s.", "Our DFT code, r²SCAN single point, 3 runs (60 atoms, 1 k-point): from 18 s (charged cell) to 36 s on 4 vCPUs (Intel Xeon), summing to 74 s.", "Our DFT code, r²SCAN single point with band energies (20 atoms, 108 k-points, bands at 13 k-points): 57 s on 4 vCPUs (Intel Xeon).", "Its runs, timed or not, include those on the perfect crystal, and any on an element, but not those behind its hull of competing phases."]}}